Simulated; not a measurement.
{"formula": "Ti2PdCu2Zn2", "space_group": "R-3m", "property": "altermagnetism and spin splitting", "method": {"name": "r²SCAN", "program": "dft", "known_error": "Its classing of a given order agreed with a second analysis for all 137 antiferromagnets in our tests, so it is as sure as the calculated order and structure."}, "notes": ["These values belong to the calculated collinear order, which may well not be the real one, and another order would have others.", "The remaining notes are on the crystal's structure and ground state.", "r²SCAN can give a metal moments that are too large, or that the real one lacks, and can choose the wrong order."], "caution": "The crystal's structure or ground state is in some doubt; see the notes after the results.", "structure": {"cell": {"a": 4.266, "c": 18.49}, "sites": [["Ti", "6c", 0, 0, 0.4327], ["Pd", "3a", 0, 0, 0], ["Cu", "6c", 0, 0, 0.1523], ["Zn", "6c", 0, 0, 0.2879]], "relaxed_in": "r²SCAN", "starting_structure": "a calculated one from the Alexandria database"}, "values": {"is_altermagnet": false, "largest_spin_moment_within_a_sphere_μB": 0.57}, "ground_state": {"method": "r²SCAN", "program": "dft", "energy_above_hull_meV_per_atom": 82, "magnetic_order": "antiferromagnetic"}, "notes_on_the_results": {"notes": ["In the calculated order, spins are parallel out to 2.49 Å, and opposed in 2/3 of the Ti–Ti pairs at 4.27 Å and in 2/3 at 4.42 Å. The real crystal's pattern can be another.", "It isn't an altermagnet, since a translation takes one spin's atoms to the other's, which makes the two spins' bands the same at every k-point. None of the orders that were searched is one.", "The remaining notes are on the crystal's structure and ground state.", "In its magnetic order, a distortion strains the crystal by up to 0.4%, which is averaged out in the structure that is given."]}}